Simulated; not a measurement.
{"formula": "AsSO5", "space_group": "P-1", "property": "relaxed structure and formation energy", "method": {"name": "r²SCAN", "program": "dft", "known_error": "On oxides and halides in our tests, it missed measured formation enthalpies by 0.07 eV per atom and volumes by 1% on average. Its competing phases and elements may have used any of our builds. Put on one zero, their energies agreed within 0.13 meV per atom in nine of ten, but about one magnetic run in fifty ended in another state."}, "notes": ["The hull is built from a list of measured and predicted phases of these elements, in the same method. Most of those were relaxed by a learned potential and then loosely by DFT, which in a few left the potential's cell as it was.", "A label such as As1 counts that element's sites, in the structure's order.", "Our list of phases has no other structure of this formula, so none was compared.", "The gap in r²SCAN is typically 20 to 30% too narrow, by our tests."], "structure": {"cell": {"a": 5.069, "b": 5.497, "c": 6.893, "alpha": 107.24, "beta": 105.12, "gamma": 99.22}, "sites": [["As", "1a", 0, 0, 0], ["As", "1b", 0, 0, 0.5], ["S", "2i", 0.342, 0.665, 0.2579], ["O", "2i", 0.0966, 0.942, 0.7317], ["O", "2i", 0.1154, 0.6791, 0.3611], ["O", "2i", 0.3164, 0.389, 0.1416], ["O", "2i", 0.3223, 0.8189, 0.1153], ["O", "2i", 0.3799, 0.227, 0.5622]], "relaxed_in": "r²SCAN", "before_relaxation": {"source": "a calculated one from the Alexandria database", "space_group": "P-1", "cell": {"a": 5.173, "b": 5.571, "c": 6.987, "alpha": 107.27, "beta": 105.6, "gamma": 98.86}, "sites": [["As", "1a", 0, 0, 0], ["As", "1b", 0, 0, 0.5], ["S", "2i", 0.3412, 0.6649, 0.2575], ["O", "2i", 0.0949, 0.9404, 0.7343], ["O", "2i", 0.1223, 0.6807, 0.3643], ["O", "2i", 0.3099, 0.3899, 0.1396], ["O", "2i", 0.319, 0.8192, 0.1162], ["O", "2i", 0.3803, 0.2321, 0.567]]}}, "values": {"formation_energy_eV_per_atom": -1.121, "energy_above_hull_meV_per_atom": 99, "cohesive_energy_eV_per_atom": 3.98, "band_gap_eV": 2.18, "gap_is_direct": true, "least_direct_gap_eV": 2.18, "density_g_per_cm3": 3.63, "volume_Å3_per_atom": 12.22, "magnetic_order": "none", "dimensions_of_bonding": 3, "is_polar": false, "nearest_neighbours_Å": {"S–O": 1.46, "As–O": 1.68}, "neighbours": {"As1": "6 O (2 at 1.98, 2 at 2.15 and 2 at 2.22 Å) [AsO₆ octahedron, uneven bonds]", "As2": "6 O (2 at 1.68, 2 at 1.98 and 2 at 2.00 Å, the nearest two 180° apart)", "S": "4 O (1 at 1.46, 1 at 1.47 and 2 at 1.50 Å)", "O1": "2 As at 1.68 and 1.98 Å (140° apart)", "O2, O3 and O4": "1 S at 1.46 to 1.50 Å and 1 As at 2.00 to 2.22 Å (S–O–As 127 to 140°)", "O5": "1 S at 1.50 Å and 1 As at 1.98 Å (S–O–As 138°)"}, "lowest_mixture_of_other_formulas": [{"formula": "As2S3O12", "space_group": "P2_1/c", "share_of_atoms": 0.607, "formation_energy_eV_per_atom": -1.249, "structure_is_from": "the Materials Project"}, {"formula": "As2O5", "space_group": "P2_12_12_1", "share_of_atoms": 0.25, "formation_energy_eV_per_atom": -1.209, "structure_is_from": "the Materials Project"}, {"formula": "SO3", "space_group": "P2_1/c", "share_of_atoms": 0.143, "formation_energy_eV_per_atom": -1.117, "structure_is_from": "the Materials Project"}], "energy_above_that_mixture_meV_per_atom": 99}, "notes_on_the_results": {"notes": ["DFT reaches this structure both by itself and after a learned potential has taken the relaxation's first steps. No distortion of lower symmetry was looked for, except any that an order of spins or orbitals brings, so the crystal may be unstable against one.", "Through its 6 O, each As shares corners with 2 As (As–O–As 140°) and 4 S. Through its 4 O, S shares corners with 4 As.", "The formation energy is relative to black As (not its usual form), orthorhombic S₈ and O₂ molecules.", "No moments survive from a start with parallel spins.", "The band gap is direct, at the zone-boundary point k = (0, 0.5, −0.5). Here k is in the reciprocal axes of the conventional cell."]}, "run_times": {"relaxation_and_ground_state": ["The learned potential PET-MAD, first guess at the structure, which DFT may not use (14 atoms): 17 s on 4 vCPUs (AMD EPYC).", "r²SCAN single point, 2 runs (14 atoms, 60 k-points, spin-polarised): 18 s each on 4 vCPUs (AMD EPYC).", "r²SCAN single point (14 atoms, 240 k-points): 9 s on 16 vCPUs (AMD EPYC).", "r²SCAN relaxation, 2 runs (14 atoms): 10 s (45 k-points, 10 steps) and 13 s (60 k-points, 12 steps) on 16 vCPUs (AMD EPYC).", "r²SCAN single point with band energies (14 atoms, 60 k-points, bands at 202 k-points): 8 s on 16 vCPUs (AMD EPYC).", "r²SCAN single point with band energies, 2 runs (14 atoms, 60 k-points): 10 s (bands at 38 k-points) and 12 s (bands at 30 k-points) on 4 vCPUs (AMD EPYC).", "Together these used 16 vCPU-minutes."]}}